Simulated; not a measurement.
{"formula": "CaO", "space_group": "P6_3/mmc", "property": "relaxed structure and formation energy", "method": {"name": "r²SCAN", "program": "dft", "known_error": "On oxides and halides in our tests, it missed measured formation enthalpies by 0.07 eV per atom and volumes by 1% on average. Its competing phases and elements may have used any of our builds. Put on one zero, their energies agreed within 0.13 meV per atom in nine of ten, but about one magnetic run in fifty ended in another state."}, "notes": ["A learned potential took the relaxation's first steps, and DFT finished it. No distortion of lower symmetry was looked for, except any that an order of spins or orbitals brings, so the crystal may be unstable against one.", "The hull is built from a list of measured and predicted phases of these elements, in the same method. Most of those were relaxed by a learned potential and then loosely by DFT, which in a few left the potential's cell as it was.", "The formation energy is relative to fcc Ca and O₂ molecules.", "The relaxed crystal is itself among the listed phases, one from the Materials Project.", "The gap in r²SCAN is typically 20 to 30% too narrow, by our tests."], "values": {"formation_energy_eV_per_atom": -3.118, "energy_above_hull_meV_per_atom": 101, "cohesive_energy_eV_per_atom": 5.58, "band_gap_eV": 3.63, "gap_is_direct": true, "least_direct_gap_eV": 3.63, "density_g_per_cm3": 2.84, "volume_Å3_per_atom": 16.37, "magnetic_order": "none", "dimensions_of_bonding": 3, "is_polar": false, "nearest_neighbours_Å": {"Ca–O": 2.3}, "neighbours": {"Ca": "5 O (3 at 2.30 and 2 at 2.39 Å) [CaO₅ trigonal bipyramid]", "O": "5 Ca (3 at 2.30 and 2 at 2.39 Å)"}, "shortest_distances_of_other_pairs_Å": {"Ca–Ca": 3.31}, "lowest_mixture_of_other_formulas": [{"formula": "Ca3O2(O2)", "space_group": "Pnma", "share_of_atoms": 0.875, "formation_energy_eV_per_atom": -2.575, "structure_is_by_analogy": true}, {"formula": "Ca", "share_of_atoms": 0.125}], "energy_above_that_mixture_meV_per_atom": -865}, "measured": ["Measured on CaO (rocksalt, Fm-3m): band gap 6.9 eV.", "Measured on CaO (Fm-3m): band gap 6.9 eV (direct, optical).", "Measured on CaO (Fm-3m): cohesive energy 254 kcal/mol (six-coordinate structure).", "Measured on CaO (cubic, Fm-3m): cohesive energy 5.5 eV per atom (atomization enthalpy at 298 K, thermochemical cycle).", "Measured on CaO (Fm-3m): cohesive energy 1062.1 kJ/mol (atomization enthalpy from thermochemical formation enthalpies).", "Measured on CaO (Fm-3m): density 3.35 g/cm³ (theoretical density).", "Measured on CaO (cubic, Fm-3m): density 3.34 g/cm³ (298 K).", "Measured on CaO (cubic, Fm-3m): formation enthalpy -634.9 kJ/mol (298 K).", "Measured on CaO (Fm-3m): formation enthalpy -635.09 kJ/mol.", "Measured on CaO (rock salt, Fm-3m): formation enthalpy -151.7 kcal/mol, or -3.289 eV/atom.", "Measured on CaO (Fm-3m): smallest direct gap 7.08 eV (assigned to Γ though others put the least direct gap at X, at an unstated temperature).", "Measured on CaO (phase not stated): smallest direct gap 6.88 eV (2 K, at X).", "Measured on CaO (NaCl type, Fm-3m): smallest direct gap 6.88 eV (single crystal, 2 K, direct gap at X point).", "Measured on CaO (Fm-3m): volume 13.92 Å³/atom (300 K, diffraction).", "Measured on CaO (Fm-3m): volume 13.95 Å³/atom (298 K, diffraction).", "Measured on CaO (Fm-3m): volume 13.91 Å³/atom (diffraction)."], "structure": {"cell": {"a": 3.981, "c": 4.77}, "sites": [["Ca", "2c", "1/3", "2/3", 0.25], ["O", "2d", "1/3", "2/3", 0.75]], "relaxed_in": "r²SCAN", "before_relaxation": {"source": "a calculated one from the Alexandria database", "space_group": "P6_3/mmc", "cell": {"a": 4.012, "c": 4.815}, "sites": [["Ca", "2c", "1/3", "2/3", 0.25], ["O", "2d", "1/3", "2/3", 0.75]]}}, "notes_on_the_results": {"notes": ["Through its 5 O, Ca shares edges with 6 Ca, and corners with 8 Ca (Ca–O–Ca 120 to 180°).", "The crystal lies 101 meV per atom above another structure of this formula, a measured one (COD 9006712) in space group Fm-3m. That structure has a formation energy of −3.219 eV per atom and 13.8 Å³ per atom, and is listed with 2 atoms in its primitive cell. On its own mesh of k-points, that structure's gap is 4.2 eV in r²SCAN.", "No moments survive from a start with parallel spins.", "The band gap is direct, at Γ."]}, "run_times": {"relaxation_and_ground_state": ["The learned potential PET-MAD, first guess at the structure, which DFT may not use (4 atoms): 14 s on 4 vCPUs (AMD EPYC).", "r²SCAN single point, 2 runs (4 atoms): 6 s (180 k-points, spin-polarised) and 8 s (800 k-points) on 4 vCPUs (AMD EPYC).", "r²SCAN relaxation (4 atoms, 180 k-points, 4 steps): 7 s on 4 vCPUs (AMD EPYC).", "r²SCAN single point with band energies, 2 runs (4 atoms, 180 k-points): 4 s (bands at 3 k-points) and 6 s (bands at 104 k-points) on 4 vCPUs (AMD EPYC).", "Together these used 3.0 vCPU-minutes."]}}